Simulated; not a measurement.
{"formula": "SrCu3Cr4O12", "space_group": "Im-3", "property": "band gap", "method": {"name": "HSE06, without phonons or spin–orbit coupling", "program": "dft", "known_error": "In our tests HSE06 left no gap in two magnets that are measured to have one of about 1 eV or more."}, "notes": ["The calculation keeps the crystal's symmetry, so it could miss a gap that needs orbitals or charges to order, or atoms to pair.", "The remaining notes are on the crystal's structure and ground state.", "r²SCAN binds monovalent Cu in oxides too weakly against divalent Cu and the metal, by about 0.1 eV for each Cu atom in our test against measurement. So it makes Cu₂O unstable against CuO and Cu, though the real one is stable.", "r²SCAN+U can choose the wrong magnetic order, or give one to a crystal that really has none."], "caution": "Some of these results are doubtful; see the notes after them.", "structure": {"cell": {"a": 7.281}, "sites": [["Sr", "2a", 0, 0, 0], ["Cu", "6b", 0, 0.5, 0.5], ["Cr", "8c", 0.25, 0.25, 0.25], ["O", "24g", 0, 0.1752, 0.3131]], "relaxed_in": "r²SCAN+U (U = 1 eV on Cr)", "starting_structure": "a calculated one from the Alexandria database"}, "values": {"band_gap_eV": 0.0, "sizes_of_the_largest_moments_within_atomic_spheres_μB": {"Cr": 2.27, "O": 0.11}}, "ground_state": {"method": "r²SCAN+U", "program": "dft", "energy_above_hull_meV_per_atom": 42, "band_gap_eV": 0.0, "magnetic_order": "antiferromagnetic"}, "notes_on_the_results": {"notes": ["Those differ slightly, which adds to the error of any difference between the runs, and can by itself fail a check.", "HSE06's run for the gap ends with other moments than the ground state's: the net moment per formula unit goes from 0.00 to 0.50 μB.", "The remaining notes are on the crystal's structure and ground state.", "In its magnetic order, a distortion strains the crystal by up to 0.6%, which is averaged out in the structure that is given.", "The crystal comes out as a metal with its U, which suits insulators: a U favours moments, and an order of charges or orbitals that would open a gap can be missed."]}, "run_times": {"this_property": ["HSE06 single point with band energies (20 atoms, 96 k-points, bands at 5 k-points, spin-polarised): 3.4 min on 16 vCPUs (Intel Xeon).", "PBEsol+U single point, 6 runs (20 atoms, 16 k-points, spin-polarised): 9 to 17 s each on 4 vCPUs (Intel Xeon), summing to 82 s.", "PBEsol+U search for the lowest filling of the orbitals (20 atoms, 16 k-points, spin-polarised, light settings): 23 s on 4 vCPUs (Intel Xeon).", "HSE06 single point with band energies (20 atoms, 96 k-points, bands at 6 k-points, spin-polarised): 21 min on 16 vCPUs (Intel Xeon).", "Together these used 6.7 vCPU-hours."]}}